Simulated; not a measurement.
{"formula": "MgNi2Si2", "space_group": "I4/mmm", "property": "optical response and colour of a metal", "method": {"name": "r²SCAN", "program": "dft", "known_error": "In our tests on 21 metals, its reflectance near 633 nm missed the measured one by 4 percentage points in the median, but by 19 to 28 in copper, TiN and AuAl₂, and in an earlier test by 38 in VN."}, "notes": ["The spectrum is that of independent particles, without local fields or spin–orbit coupling. The free electrons' damping isn't calculated, but taken as 0.1 eV. The transitions between bands are smeared by 0.1 eV, and their lifetimes, which would smooth peaks and dips, are left out.", "A reflectance is a flat surface's at normal incidence, and the colour is that of its mirror reflection in daylight. They and ε are means over polarisations. The film is free-standing and has that mean ε, and the sunlight is AM1.5G. The sphere is far smaller than the wavelength, and a value for a range is a mean over photon energy. The dip is the lowest clear local minimum from 390 to 750 nm, and its place is only rough.", "The lowest plasmon is taken as the first energy at which ε₁ rises through zero with an ε₂ under 2, or under 5 if that zero is sharp. The strongest peak of energy loss can lie far higher. Over 8 eV ε₁ often grazes zero, so the plasmon can be many eV wide, and another zero could have counted. Its energy hasn't been tested against measurement."], "structure": {"cell": {"a": 3.812, "c": 9.521}, "sites": [["Mg", "2a", 0, 0, 0], ["Ni", "4d", 0, 0.5, 0.25], ["Si", "4e", 0, 0, 0.378]], "relaxed_in": "r²SCAN", "starting_structure": "a calculated one from the Open Quantum Materials Database"}, "values": {"unscreened_plasma_energy_of_free_electrons_eV": 5.43, "polarisation_of_plasmon_and_onset": "none, as they are those of the mean ε", "lowest_plasmon_eV": 18.02, "interband_onset_eV": null, "reflectance_percent": {"450 nm": 41, "550 nm": 62, "633 nm": 67, "650 nm": 68}, "permittivity_at_633_nm": {"ε1": -11, "ε2": 14}, "dip_in_reflectance": {"wavelength_nm": 400, "reflectance_percent": 34}, "interband_ε2": {"0.5 eV": 44, "0.75 eV": 44, "1 eV": 38, "1.25 eV": 40, "1.5 eV": 28, "2 eV": 13, "3 eV": 7.3, "5 eV": 7.2}, "plasmonic_quality_−ε1/ε2_at_633_nm": 0.79, "colour_CIELAB": {"L*": 83, "a*": -2, "b*": 19, "C*": 19}, "sunlight_absorbed_by_an_opaque_piece_percent": 35, "daylight_through_a_10_nm_film_percent": 35, "width_of_hyperbolic_range_eV": 0.0, "absorption_of_a_small_sphere_in_water_um2_per_um3": {"400 to 700 nm": 25, "700 to 1350 nm": 3.9}, "mean_interband_ε2_from_800_to_2500_nm": 39}, "ground_state": {"method": "r²SCAN", "program": "dft", "energy_above_hull_meV_per_atom": 52, "magnetic_order": "none"}, "notes_on_the_results": {"notes": ["The free electrons' plasma energy is 5.43 eV (5.4 across c and 5.5 along c). The mean ε₁ first rises through zero at 2.90 eV, but with an ε₂ of 7.3 that is too damped to count as a plasmon. The lowest zero that is sharp, or has little loss, is the plasmon at 18.02 eV.", "Up to 8 eV, the mean ε₂ of the transitions between bands has a local peak of 13 at 3.7 eV. It is already over 1 at 0.3 eV, the lowest energy that is looked at, so no onset is given. A clear window, in which it stays under 1 just above the plasmon, is looked for only where the plasmon lies under 5 eV.", "At 633 nm, by axis, ε is −8.7 + 15i across c and −15 + 11i along c. Depending on the polarisation, it reflects 63% across c and 76% along c, a contrast of 13 points.", "Between 0.5 and 5 eV, a small sphere of it in water absorbs with its most prominent peak at 2.60 eV, where its cross-section for each volume is 39 μm² per μm³ and ε is −3.0 + 5.3i. By 5 eV that cross-section has risen further, to 68. The sphere's plasmon needs ε₁ near −3.5 and a small ε₂.", "From 3.66 eV to 3.95 eV, ε₁ is negative for one polarisation and positive for another, and that is the widest of several such stretches. But to count as hyperbolic it has to be larger in size than ε₂ in both, and no such range is 0.05 eV wide. Within that stretch it comes nearest at 3.83 eV, where ε is −1.6 + 11i across c and 1.9 + 14i along c.", "The remaining notes are on the crystal's structure and ground state.", "Another structure of this formula, one from Alexandria in space group Cmcm, lies 6 meV per atom below the crystal."]}, "run_times": {"this_property": ["r²SCAN single point with independent-particle optics (5 atoms, 864 k-points, 62 bands, k·p interpolation between the k-points): 52 s on 4 vCPUs (Intel Xeon)."]}}